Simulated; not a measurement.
{"formula": "NiRh5Pt6", "space_group": "Immm", "property": "magnetic ground state among collinear orders", "method": {"name": "r²SCAN", "program": "dft", "known_error": "On metals of V to Ni other than oxides and halides in our tests, it told rightly whether a magnet has a net moment or is an antiferromagnet in 82 of 96, made strong magnets' net moments 14% too large on average, and gave moments to 13 of 22 that have no magnetic order. Its competing phases and elements may have used any of our builds. Put on one zero, their energies agreed within 0.13 meV per atom in nine of ten, but about one magnetic run in fifty ended in another state."}, "notes": ["The moments are spins alone, and a site's is that within a sphere whose radius is about 0.4 of its atom's shortest bond.", "A label such as Rh1 counts that element's sites, in the structure's order.", "The values with spin–orbit coupling rest on a further run, with no atom moved and the spins started along c. All the others leave it out.", "The polarisation is averaged over about 0.1 eV.", "Moments that are too large can reverse the polarisation's sign, as they do in iron.", "In our tests r²SCAN made most magnetic metals' net moments too large, a few by over half. A weak moment can be several times too large, and even a large one may not be real.", "The magnetic orders were compared without spin–orbit coupling, which is strong on Rh, and can change which is lowest."], "caution": "Some of these results are doubtful; see the notes after them.", "values": {"magnetic_order": "ferromagnetic", "kind_of_order_is_decided_in_this_method": true, "net_moment_μB_per_formula_unit": 6.24, "magnetisation_T": 0.42, "site_moments_μB": {"Ni": 1.09, "Rh1": 0.77, "Rh2": 0.57, "Rh3": 0.71, "Pt1": 0.37, "Pt2": 0.33}, "spin_polarisation_at_fermi_level_percent": 1, "with_spin_orbit": {"sizes_of_spin_moments_μB": {"Ni": 1.03, "Rh": {"from": 0.41, "to": 0.56}, "Pt": 0.26}, "net_spin_moment_μB_per_formula_unit": 4.89}, "without_it_on_the_same_k_points": {"sizes_of_spin_moments_μB": {"Ni": 1.08, "Rh": {"from": 0.52, "to": 0.72}, "Pt": 0.32}, "net_spin_moment_μB_per_formula_unit": 5.96}, "list_of_orders": [{"order": "parallel spins", "energy_meV_per_magnetic_atom": 0}, {"order": "no moments", "energy_meV_per_magnetic_atom": 43}]}, "structure": {"cell": {"a": 3.856, "b": 7.732, "c": 11.562}, "sites": [["Ni", "2a", 0, 0, 0], ["Rh", "2d", 0.5, 0, 0.5], ["Rh", "4i", 0, 0, 0.335], ["Rh", "4j", 0.5, 0, 0.1665], ["Pt", "4h", 0, 0.2565, 0.5], ["Pt", "8l", 0, 0.2469, 0.1655]], "relaxed_in": "r²SCAN", "starting_structure": "a calculated one from the Alexandria database"}, "ground_state": {"method": "r²SCAN", "program": "dft", "energy_above_hull_meV_per_atom": 15}, "notes_on_the_results": {"notes": ["By their coarse meshes of k-points, the list's energies can be several meV off.", "This is the lowest state found from 14 collinear starts. The list's distances and energies, per Ni or Rh atom, are from rougher runs with fewer k-points, on the structure relaxed from parallel spins. With the two compared states relaxed and with the full k-points, the best other state lies 36 meV per Ni or Rh atom higher."]}}